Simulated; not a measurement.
{"formula": "CaY4Mg5", "space_group": "P4/mmm", "property": "magnetic ground state among collinear orders", "method": {"name": "r²SCAN", "program": "dft", "known_error": "On metals with no moment on V to Ni or in an f shell in our tests, it told rightly whether a magnet has a net moment or is an antiferromagnet in 4 of 7, gave moments to 7 of 18 that have no magnetic order, and made weak magnets' moments several times too large. Its competing phases and elements may have used any of our builds. Put on one zero, their energies agreed within 0.13 meV per atom in nine of ten, but about one magnetic run in fifty ended in another state."}, "notes": ["The moments are spins alone, and a site's is that within a sphere whose radius is about 0.4 of its atom's shortest bond.", "A label such as Y1 counts that element's sites, in the structure's order."], "caution": "Some of these results are doubtful; see the notes after them.", "structure": {"cell": {"a": 3.831, "c": 19.356}, "sites": [["Ca", "1a", 0, 0, 0], ["Y", "2g", 0, 0, 0.2065], ["Y", "2g", 0, 0, 0.4018], ["Mg", "1d", 0.5, 0.5, 0.5], ["Mg", "2h", 0.5, 0.5, 0.1084], ["Mg", "2h", 0.5, 0.5, 0.3038]], "relaxed_in": "r²SCAN", "starting_structure": "a calculated one from the Alexandria database"}, "values": {"magnetic_order": "ferrimagnetic", "kind_of_order_is_decided_in_this_method": false, "net_moment_μB_per_formula_unit": 0.27, "magnetisation_T": 0.011, "site_moments_μB": {"Y1": 0.13, "Y2": -0.07}, "spin_polarisation_at_fermi_level_percent": -4, "list_of_orders": [{"order": "weak moments", "energy_meV_per_magnetic_atom": 0}, {"order": "no moments", "energy_meV_per_magnetic_atom": 3.4}]}, "ground_state": {"method": "r²SCAN", "program": "dft", "energy_above_hull_meV_per_atom": 2}, "notes_on_the_results": {"notes": ["By their coarse meshes of k-points, the list's energies can be several meV off.", "The polarisation is averaged over about 0.1 eV, and is negative since it favours the minority spin.", "The magnetic order is undecided, since a rougher run with opposed spins, which are slight within the atomic spheres, ended near or below parallel spins and wasn't followed up. The values are for the lowest of the other states. Spins are opposed in all of the Y1–Y2 pairs at 3.78 Å and in none of the Y2–Y2 pairs at 3.80 Å. DFT often gives a metal weak moments that the real one lacks, so this one's may not be real.", "No state is clearly lower than this one, of those found from eight collinear starts. The list's distances and energies, per Y, are from rougher runs with fewer k-points, on the structure relaxed from parallel spins. With the full k-points, and relaxed only where that promised a gain, the best other state whose large spins aren't parallel, which has no moments, lies 4.6 meV per Y higher. One rougher run, whose opposed spins are slight within the atomic spheres, ended 0.3 meV per Y below parallel spins, and isn't counted among the other states. So parallel spins may lead by less or not at all."]}}